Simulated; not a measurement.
{"film": "amorphous GeSe", "guest": "Mn", "method": "Plane-wave PAW DFT in our DFT code, at Γ, in fixed periodic cells with one added atom of the guest. Many starts were proposed by a learned potential, and r²SCAN found every structure here, with a cutoff of 330 eV, coarse grids and a held total spin. Energies are single points at those structures, with a free spin and the program's search for lower electronic states, in r²SCAN, r²SCAN+rVV10 and PBEsol at 570 eV, and in HSE06 and DD-PBE0 at 510 eV. (The cutoffs are smooth, and the program's warnings quote their upper ends, 10% higher.) Another method may prefer another site, spin or path than r²SCAN's. DD-PBE0 is PBE0 with 1/ε∞ of exact exchange, here 0.11. A full shell with a wide gap was tested for a magnetic state only in r²SCAN. There is no spin–orbit coupling, and no thermal or zero-point term. A cell's highest filled and lowest empty Kohn–Sham levels are given where they lie at the guest, shifted for its images, which can put them outside the gap.", "cells": "The film is modelled by 6 periodic cells, with no surface, which were chosen from 10 for a low energy and a wide gap. First a learned NEP potential quenched them from the melt at a median rate of about 0.5 K/ps under 0.3 GPa, and the learned PET-MAD-S 1.6 annealed those. r²SCAN, in an earlier build of our DFT code, then aged each by keeping whichever of over 100 local disturbances lowered it, and r²SCAN+rVV10 relaxed it to zero stress. This record uses 2 of them.", "check_against_measurements": "We found no measured energy of solution or charge level to check these against. In As₂Se₃, cells with Cu, Ag or Au are stablest at −1 at mid-gap, while tracers of all three drift as about +1 in the real glass. In HSE06, +1 lies under 0.1 eV higher (4% of the gap or less). The guest's Bader charge is nearly the same at both, so the glass holds the two further electrons. Ten ions' bonds in silica, two silicate glasses and As₂Se₃ were a mean of 3.7% from those in X-ray absorption, and mostly too long, which missed our mark of 3%. The measured ions have compensating charges nearby, which these lack, and six are in a glass of another composition.", "known_errors": "Cells scatter by a median 0.14 eV, and in 10 trials another seed's first search moved the stablest energy by a mean of 0.15 eV (each about 6% of a typical one), and at worst by 0.65 eV. In cells four times as large, 9 energies at charge +1 moved by a mean of 0.02 eV (about 1%), 16 at +2 by 0.10 eV (2%), and 10 at higher charges by 0.25 eV (5%), and at worst by 0.53 eV. About a tenth of charged sites have a potential that is centred away from the guest, and can be further off. VASP's r²SCAN, at the same structures, differed from 21 energies of solution by a mean of 0.04 eV (1.5%). A search twice as hard found a site over 0.1 eV lower for 16 of 81 charges, and ended that much higher for 3. Real films have rarer and deeper sites, and other defects, than a few small cells do, and their density may differ.", "film_alone": {"atoms_in_a_cell": {"Ge": 52, "Se": 52}, "density_g_per_cm3": 4.72, "r²SCAN_permittivity_at_Γ_as_a_median_of_three_cells": {"static": 15.19, "optical": 8.98}, "gap_at_Γ_eV": {"r²SCAN": 0.98, "r²SCAN+rVV10": 0.97, "PBEsol": 0.78, "HSE06": 1.33, "DD-PBE0": 1.3}}, "definitions": "An energy of solution is that of moving one atom from its own crystal (Mn started in its antiferromagnetic tetragonal (γ) form, which in r²SCAN and r²SCAN+rVV10 slides to bcc, relaxed in each semilocal method on a dense mesh), or from the vacuum, to the lowest site found in a cell. Any electrons go to or from the middle of that method's gap. A real contact sets another Fermi level, and each eV higher adds the charge × 1 eV, so a negative energy needn't mean that the metal dissolves. A charge is the whole cell's, and needn't be the guest's oxidation state. Its images are corrected by Kumagai and Oba's scheme. Charges from 0 to +4 were tried. A learned potential relaxed over 100 starts in a cell, in its voids and its bonds, and at each charge r²SCAN relaxed the lowest few and some others. The guest replaces no atom, so a slow reaction with the film could end lower. A charge has values only if r²SCAN leaves no loose electron, hole or spin in the film in at least half of the cells, though the film's own bonds may take up or give a pair of electrons. A level under 0 or over the gap lies in a band. Two of the film's atoms count as bonded up to 0.33 Å over their covalent radii's sum, unless both are Si, Ge, B or P and they share two or more N, O or C neighbours. A bond is listed as broken or made only if their distance also changes by over 0.5 Å, and a metal's contacts with metals, Si or Ge aren't listed.", "stablest_charge_at_mid-gap": {"r²SCAN": "0", "r²SCAN+rVV10": "0", "PBEsol": "+1", "HSE06": "0", "DD-PBE0": "0"}, "its_mean_energy_of_solution_eV": {"from_its_crystal": {"r²SCAN": -1.04, "r²SCAN+rVV10": -1.09, "PBEsol": -0.19}, "from_the_free_atom": {"r²SCAN": -4.27, "r²SCAN+rVV10": -4.55, "PBEsol": -4.74, "HSE06": -3.73, "DD-PBE0": -3.86}}, "references'_moments_μB": {"the_free_atom": 5.0, "an_atom_of_its_crystal": {"r²SCAN": 3.7, "r²SCAN+rVV10": 3.7, "PBEsol": 0.9}}, "mean_charge_levels_over_the_valence_edge_eV": {"r²SCAN": {"+3/+2": -0.05, "+2/+1": 0.19, "+1/0": 0.33}, "r²SCAN+rVV10": {"+3/+2": -0.05, "+2/+1": 0.18, "+1/0": 0.33}, "PBEsol": {"+3/+2": 0.02, "+2/+1": 0.06, "+1/0": 0.41}, "HSE06": {"+3/+2": -0.02, "+2/0": 0.48}, "DD-PBE0": {"+3/+2": 0.1, "+2/+1": 0.47, "+1/0": 0.5}}, "methods_agree_on": {"the_stablest_charge": false, "the_sign_from_its_crystal": true, "the_sign_from_the_free_atom": true}, "by_charge": {"0": {"mean_from_its_crystal_eV": {"r²SCAN": -1.04, "r²SCAN+rVV10": -1.09, "PBEsol": -0.17}, "mean_from_the_free_atom_eV": {"r²SCAN": -4.27, "r²SCAN+rVV10": -4.55, "PBEsol": -4.72, "HSE06": -3.73, "DD-PBE0": -3.86}, "r²SCAN_lowest_sites": {"cell 1": {"from_its_crystal_eV": -0.93, "film's_bonds_changed": {"broken": {"Ge–Se": 3}, "made": {"Ge–Ge": 2}}, "neighbours_Å": "Se 2.47, Se 2.51, Ge 2.55, Se 2.55", "guest's_Bader_charge_e": 1.04, "cell's_moment_μB": 5.0, "guest's_Hirshfeld_moment_μB": 4.42, "atoms_within_3.6_Å_of_the_guest_xyz": "Se -0.17 0.46 -2.42; Se 0.38 1.90 1.60; Ge -1.20 -1.60 1.58; Se 1.82 -1.65 0.69"}, "cell 2": {"from_its_crystal_eV": -1.16, "film's_bonds_changed": {"broken": {"Ge–Ge": 2, "Ge–Se": 4}, "made": {"Ge–Se": 5, "Ge–Ge": 1}}, "neighbours_Å": "Se 2.56, Se 2.56, Se 2.60, Se 2.60, Ge 2.71", "guest's_Bader_charge_e": 1.09, "cell's_moment_μB": 5.0, "guest's_Hirshfeld_moment_μB": 4.36, "atoms_within_3.6_Å_of_the_guest_xyz": "Se -0.76 1.51 -1.92; Se 1.89 -0.31 1.71; Se -1.27 -2.19 -0.57; Se -1.78 0.68 1.77; Ge 2.30 -0.11 -1.42; Ge -2.47 -1.61 1.41"}}}, "+1": {"mean_from_its_crystal_eV": {"r²SCAN": -0.88, "r²SCAN+rVV10": -0.93, "PBEsol": -0.19}, "mean_from_the_free_atom_eV": {"r²SCAN": -4.1, "r²SCAN+rVV10": -4.39, "PBEsol": -4.74, "HSE06": -3.4, "DD-PBE0": -3.7}, "r²SCAN_lowest_sites": {"cell 1": {"from_its_crystal_eV": -0.61, "charge_correction_in_that_eV": 0.07, "film's_bonds_changed": {"broken": {"Ge–Se": 2}, "made": {"Ge–Ge": 2}}, "neighbours_Å": "Se 2.46, Se 2.49, Se 2.52, Ge 2.57", "guest's_Bader_charge_e": 1.03, "cell's_moment_μB": 4.0, "guest's_Hirshfeld_moment_μB": 4.23, "atoms_within_3.6_Å_of_the_guest_xyz": "Se -0.21 0.47 -2.41; Se 0.29 1.93 1.55; Se 1.72 -1.70 0.70; Ge -1.22 -1.60 1.60"}, "cell 2": {"from_its_crystal_eV": -1.15, "charge_correction_in_that_eV": 0.07, "film's_bonds_changed": {"broken": {"Ge–Ge": 2, "Ge–Se": 4}, "made": {"Ge–Se": 5, "Ge–Ge": 1}}, "neighbours_Å": "Se 2.47, Se 2.49, Se 2.55, Ge 2.61, Se 2.65", "guest's_Bader_charge_e": 1.08, "cell's_moment_μB": 4.0, "guest's_Hirshfeld_moment_μB": 4.02, "atoms_within_3.6_Å_of_the_guest_xyz": "Se 1.81 -0.22 1.66; Se -0.87 1.41 -1.86; Se -1.78 0.69 1.69; Ge 2.19 -0.16 -1.42; Se -1.41 -2.17 -0.57; Ge -2.63 -1.56 1.38"}}}, "+2": {"mean_from_its_crystal_eV": {"r²SCAN": -0.58, "r²SCAN+rVV10": -0.63, "PBEsol": 0.15}, "mean_from_the_free_atom_eV": {"r²SCAN": -3.8, "r²SCAN+rVV10": -4.08, "PBEsol": -4.41, "HSE06": -3.37, "DD-PBE0": -3.52}, "r²SCAN_lowest_sites": {"cell 1": {"from_its_crystal_eV": -0.54, "charge_correction_in_that_eV": 0.27, "film's_bonds_changed": {"broken": {"Ge–Se": 5}, "made": {"Ge–Se": 5}}, "neighbours_Å": "Se 2.54, Se 2.59, Se 2.62, Se 2.66, Se 2.84", "guest's_Bader_charge_e": 1.16, "cell's_moment_μB": 5.0, "guest's_Hirshfeld_moment_μB": 4.48, "atoms_within_3.6_Å_of_the_guest_xyz": "Se 0.10 -1.77 1.81; Se -1.58 1.86 -0.87; Se 2.12 -0.68 -1.39; Se -1.51 -1.72 -1.36; Se 1.73 2.08 0.86; Ge 2.94 1.53 -1.18"}, "cell 2": {"from_its_crystal_eV": -0.62, "charge_correction_in_that_eV": 0.29, "film's_bonds_changed": {"broken": {"Ge–Ge": 2, "Ge–Se": 1}, "made": {"Ge–Ge": 1, "Ge–Se": 3}}, "neighbours_Å": "Se 2.56, Se 2.59, Se 2.60, Ge 2.63, Se 2.66", "guest's_Bader_charge_e": 1.09, "cell's_moment_μB": 5.0, "guest's_Hirshfeld_moment_μB": 4.36, "atoms_within_3.6_Å_of_the_guest_xyz": "Se -1.70 0.93 1.68; Se 1.83 -0.37 1.79; Se -0.61 1.39 -2.11; Ge 2.28 -0.38 -1.27; Se -1.44 -2.14 -0.67; Ge -2.91 -1.13 1.11"}}}, "+3": {"mean_from_its_crystal_eV": {"r²SCAN": -0.04, "r²SCAN+rVV10": -0.09, "PBEsol": 0.52}, "mean_from_the_free_atom_eV": {"r²SCAN": -3.26, "r²SCAN+rVV10": -3.55, "PBEsol": -4.03, "HSE06": -2.69, "DD-PBE0": -2.98}, "r²SCAN_lowest_sites": {"cell 1": {"from_its_crystal_eV": 0.23, "charge_correction_in_that_eV": 0.53, "film's_bonds_changed": {"broken": {"Ge–Se": 5}, "made": {"Ge–Se": 5}}, "neighbours_Å": "Se 2.54, Se 2.57, Se 2.60, Se 2.69, Se 2.83", "guest's_Bader_charge_e": 1.16, "cell's_moment_μB": 4.0, "guest's_Hirshfeld_moment_μB": 4.44, "atoms_within_3.6_Å_of_the_guest_xyz": "Se 0.12 -1.76 1.83; Se -1.58 1.84 -0.86; Se 2.11 -0.66 -1.37; Se -1.50 -1.79 -1.34; Se 1.71 2.08 0.88; Ge 2.97 1.54 -1.14"}, "cell 2": {"from_its_crystal_eV": -0.31, "charge_correction_in_that_eV": 0.66, "film's_bonds_changed": {"broken": {"Ge–Ge": 2, "Ge–Se": 1}, "made": {"Ge–Ge": 1, "Ge–Se": 3}}, "neighbours_Å": "Se 2.46, Se 2.51, Se 2.52, Ge 2.57, Se 2.70", "guest's_Bader_charge_e": 1.08, "cell's_moment_μB": 4.0, "guest's_Hirshfeld_moment_μB": 3.99, "lowest_empty_level": {"over_the_film's_valence_edge_eV": 0.13, "share_on_the_guest": 0.18}, "atoms_within_3.6_Å_of_the_guest_xyz": "Se 1.76 -0.27 1.70; Se -1.72 0.88 1.61; Se -0.70 1.30 -2.04; Ge 2.10 -0.65 -1.33; Se -1.52 -2.13 -0.67; Ge -3.02 -1.15 1.07"}}}}, "charges_with_no_value": {"+4": "In r²SCAN a hole lies in the film, or in a new bond between its anions, in most or all of the cells."}, "doubts": ["Some of these results are doubtful; see the notes after them."], "notes_on_the_results": {"doubts": ["No lower charge than the stablest was tried.", "At charge 0, the cells' sites rank quite differently in PBEsol than in r²SCAN, so the mean there is probably too high, and its levels unsure.", "At charge +1, the cells' sites rank quite differently in PBEsol than in r²SCAN, so the mean there is probably too high, and its levels unsure.", "At charge +2 in cell 2, the program questions the state or energy in DD-PBE0 (gap_may_close).", "At charge +3 in cell 1, in r²SCAN, r²SCAN+rVV10, PBEsol, HSE06 and DD-PBE0, a hole lies in the film, or in a new bond between its anions.", "At charge +3 in cell 1, the program questions the state or energy in DD-PBE0 (gap_may_close)."]}, "run_times": ["the guest's starting places, by geometry alone, 2 runs: 7 to 10 s each on 4 vCPUs (AMD EPYC 9755).", "relaxations with a learned potential, and not DFT, 20 runs (105 atoms): 4 to 21 s each on one shared H100.", "relaxations at each charge, in r²SCAN at the searches' cutoff, in our DFT code, 2 runs (105 atoms): 273 to 454 s each on one H100.", "single points in r²SCAN, then r²SCAN+rVV10, then PBEsol, with the search for lower states, in our DFT code, 10 runs (104 to 105 atoms): 242 to 1,080 s each on 8 vCPUs (AMD EPYC, AMD EPYC 9755).", "single points in HSE06, then DD-PBE0, with the search for lower states, in our DFT code, 2 runs (104 atoms): 42 to 49 s each on one H200.", "single points in HSE06, then DD-PBE0, with the search for lower states, in our DFT code, 8 runs (105 atoms): 48 to 63 s each on one H100.", "relaxations of the film with the guest taken out, in r²SCAN at the searches' cutoff, in our DFT code, 2 runs (104 atoms): 866 to 1,130 s each on 4 vCPUs (AMD EPYC 9755).", "single points in r²SCAN, with the search for lower states, in our DFT code, 2 runs (104 atoms): 333 to 821 s each on 8 vCPUs (AMD EPYC 9755).", "relaxations at each charge, in r²SCAN at the searches' cutoff, in our DFT code (105 atoms): 6,100 s on 4 vCPUs (AMD EPYC 9755).", "the free atom in r²SCAN, in our DFT code (1 atoms): 28 s on 8 vCPUs (AMD EPYC).", "the free atom in r²SCAN+rVV10, in our DFT code (1 atoms): 37 s on 8 vCPUs (AMD EPYC).", "the free atom in PBEsol, in our DFT code (1 atoms): 21 s on 8 vCPUs (AMD EPYC).", "the free atom in HSE06, in our DFT code (1 atoms): 31 s on 8 vCPUs (AMD EPYC).", "the free atom in DD-PBE0, in our DFT code (1 atoms): 40 s on 8 vCPUs (AMD EPYC 9755).", "the guest's own crystal, relaxed in r²SCAN, in our DFT code (2 atoms): 22 s on 8 vCPUs (AMD EPYC).", "the guest's own crystal, relaxed in r²SCAN+rVV10, in our DFT code (2 atoms): 30 s on 8 vCPUs (AMD EPYC).", "the guest's own crystal, relaxed in PBEsol, in our DFT code (2 atoms): 14 s on 8 vCPUs (AMD EPYC)."]}